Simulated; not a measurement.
{"formula": "BaSn2O3", "space_group": "C2", "property": "elastic stiffness", "method": {"name": "r²SCAN, from the stresses under strains of about 1% with the atoms relaxed, at 0 K", "program": "dft", "known_error": "In our tests of r²SCAN on semiconductors and insulators without moments, the bulk modulus was typically 6% from the measured one (167 crystals), and the shear modulus 4%, mostly too high (57)."}, "notes": ["The constants are the independent ones, in Voigt's notation, with x along a and y in the plane of a and b.", "The first three moduli are a polycrystal's, as Hill's means of Reuss's and Voigt's bounds, and they give the sound speeds and the Debye temperature. The hydrostatic bulk modulus is a single crystal's, in the limit of zero pressure. The minimum conductivity is Cahill's estimate of what vibrations alone would carry in the same solid fully disordered, at high temperature, and isn't the crystal's.", "An elastically stable crystal can still have unstable vibrations.", "The values leave out spin–orbit coupling.", "The remaining notes are on the crystal's structure and ground state.", "The gap in r²SCAN is typically 20 to 30% too narrow, by our tests."], "caution": "The crystal's structure or ground state is in some doubt; see the notes after the results.", "structure": {"cell": {"a": 10.731, "b": 5.851, "c": 8.148, "beta": 92.01}, "sites": [["Ba", "2a", 0, 0, 0], ["Ba", "2b", 0, -0.0066, 0.5], ["Sn", "4c", 0.1772, 0.5013, 0.7225], ["Sn", "4c", 0.1781, 0.4699, 0.1982], ["O", "4c", 0.1396, 0.8496, 0.7587], ["O", "4c", 0.1401, 0.1289, 0.2627], ["O", "4c", 0.163, 0.3767, 0.9549]], "relaxed_in": "r²SCAN", "starting_structure": "a calculated one from the Open Quantum Materials Database"}, "values": {"bulk_modulus_GPa": 40.5, "shear_modulus_GPa": 15.6, "young_modulus_GPa": 41.4, "poisson_ratio": 0.33, "elastically_stable": true, "elastic_constants_GPa": {"C11": 65.1, "C12": 24.9, "C13": 36.2, "C22": 58.3, "C23": 20.0, "C33": 87.1, "C44": 8.6, "C55": 15.2, "C66": 17.6, "C15": -3.8, "C25": 1.5, "C35": -1.4, "C46": 2.7}, "density_g_per_cm3": 5.49, "hydrostatic_bulk_modulus_GPa": 39.6, "bulk_modulus_bounds_GPa": [39.6, 41.4], "shear_modulus_bounds_GPa": [14.2, 16.9], "universal_anisotropy_index": 0.99, "bulk_over_shear_modulus": 2.6, "young_moduli_along_x_y_z_GPa": [44.0, 47.7, 66.2], "linear_compressibilities_along_x_y_z_per_TPa": [7.82, 11.9, 5.52], "longitudinal_sound_speed_km_per_s": 3.34, "transverse_sound_speed_km_per_s": 1.68, "mean_sound_speed_km_per_s": 1.89, "debye_temperature_K": 203, "minimum_lattice_thermal_conductivity_W_per_m_K": 0.49}, "ground_state": {"method": "r²SCAN", "program": "dft", "energy_above_hull_meV_per_atom": 92, "magnetic_order": "none"}, "notes_on_the_results": {"notes": ["The remaining notes are on the crystal's structure and ground state.", "Another structure of this formula, one from OQMD in space group C2/c, lies 8 meV per atom below the crystal."]}, "run_times": {"this_property": ["r²SCAN relaxation in a fixed cell for the elastic constants, 9 runs (12 atoms, 75 k-points): from 12 s (3 steps) to 41 s (5 steps) on 16 vCPUs (AMD EPYC), summing to 3.3 min."]}}